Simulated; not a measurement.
{"formula": "YTi2Pd8", "space_group": "C2/m", "property": "plasma frequency and Fermi velocity", "method": {"name": "r²SCAN", "program": "The DFT code and BoltzTraP2 26.3.1", "known_error": "In our tests on 28 metals, its plasma frequencies missed the measured ones by 13% in the median and were mostly too high, most of all in the magnets Fe and FeSn, at 1.7 and 2.6 times the measured."}, "notes": ["BoltzTraP2 interpolated the bands from 7352 irreducible k-points. The sums over the Fermi surface are at 300 K, without spin–orbit coupling. The plasma frequency is Drude's, unscreened. All electrons are taken to have one mean free path λ, which isn't calculated. Correlations that make electrons heavier are left out."], "values": {"plasma_frequency_eV": 2.66, "rms_fermi_velocity_1e5_m_per_s": 2.84, "resistivity_times_mean_free_path_1e-16_ohm_m2": 21.5, "lowest_plasma_frequency_eV": 2.25, "highest_plasma_frequency_eV": 2.89, "resistivity_times_mean_free_path_along_best_axis_1e-16_ohm_m2": 18.4, "resistivity_times_mean_free_path_along_worst_axis_1e-16_ohm_m2": 32.1}, "structure": {"cell": {"a": 14.25, "b": 3.982, "c": 6.529, "beta": 108.4}, "sites": [["Y", "2a", 0, 0, 0], ["Ti", "4i", 0.2794, 0, 0.3335], ["Pd", "4i", 0.1062, 0, 0.4675], ["Pd", "4i", 0.1833, 0, 0.9166], ["Pd", "4i", 0.3484, 0, 0.7847], ["Pd", "4i", 0.4554, 0, 0.2843]], "relaxed_in": "r²SCAN", "starting_structure": "a calculated one from the Alexandria database"}, "ground_state": {"method": "r²SCAN", "program": "dft", "energy_above_hull_meV_per_atom": 76, "magnetic_order": "none"}, "notes_on_the_results": {"notes": ["The plasma frequency is 2.89 eV at 8° from [10−1], 2.79 along b and 2.25 at 29° from the normal to the ab plane, with a root mean square of 2.66. On their own k-mesh, these sums have 0.54 states per eV and atom at the Fermi level.", "The resistivity times λ is 32.1 × 10⁻¹⁶ Ω m² at 31° from the normal to the ab plane and 18.4 across that direction, with a harmonic mean of 21.5."]}, "run_times": {"this_property": ["r²SCAN single point with band energies, 18 runs (11 atoms, 270 k-points): from 18 s (bands at 121 k-points) to 62 s (bands at 919 k-points) on 16 vCPUs, summing to 11 min.", "BoltzTraP2, band interpolation and Boltzmann transport, 4 runs (11 atoms, 5 bands): from 2 s (121 irreducible k-points) to 29 s (2,620 irreducible k-points) on 4 vCPUs (AMD EPYC), summing to 37 s.", "BoltzTraP2, band interpolation and Boltzmann transport (11 atoms, 5 bands, 7,352 irreducible k-points): 2.4 min on 32 vCPUs (AMD EPYC).", "Together these used 4.2 vCPU-hours."]}}